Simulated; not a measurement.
{"formula": "CH3O7PrS", "space_group": "P4_3", "property": "refractive index and optical absorption", "method": {"name": "r²SCAN+rVV10 by independent particles, moved to HSE06's gap, without excitons, local fields, phonons or spin–orbit coupling", "program": "our DFT code"}, "notes": ["The 4f electrons of Pr are held in the core, so every transition from or to them is missing, and the real crystal can absorb light below these onsets.", "The onsets share the error of HSE06's gap. In our tests on 19 crystals other than halides to which it gave over 6 eV, HSE06 missed the measured gap, mostly an edge of absorption, by 0.65 eV on average, and was usually too narrow.", "The remaining notes are on the crystal's structure and ground state.", "Pr is calculated as trivalent, with its 4f electrons held in the core, so their moment and levels are left out. Its PAW file is pslibrary's, regenerated with an added f projector that was set by agreement with VASP.", "Pr's filled 4f level can really lie above the anions' bands, and narrow the gap greatly.", "The gap in r²SCAN+rVV10 is usually too narrow, unless a real 4f level lies inside it."], "structure": {"cell": {"a": 6.903, "c": 11.646}, "sites": [["Pr", "4a", 0.1092, 0.3533, 0], ["H", "4a", 0.0039, 0.8348, 0.9575], ["H", "4a", 0.1715, 0.5944, 0.7739], ["H", "4a", 0.3728, 0.5363, 0.8206], ["C", "4a", 0.0913, 0.8434, 0.0359], ["S", "4a", 0.2567, 0.384, 0.3106], ["O", "4a", 0.0084, 0.8577, 0.3227], ["O", "4a", 0.1363, 0.3259, 0.2116], ["O", "4a", 0.1352, 0.4662, 0.4015], ["O", "4a", 0.1366, 0.6909, 0.0882], ["O", "4a", 0.2108, 0.6441, 0.6058], ["O", "4a", 0.2392, 0.5618, 0.8445], ["O", "4a", 0.3998, 0.5336, 0.2744]], "relaxed_in": "r²SCAN+rVV10", "starting_structure": "a measured one from the Crystallography Open Database"}, "values": {"refractive_index_at_long_wavelengths": 1.66, "electronic_permittivity": 2.75, "refractive_index_at_589_nm": 1.67, "refractive_index_at_589_nm_by_polarisation": {"across c": 1.68, "along c": 1.66}, "birefringence_at_long_wavelengths": 0.022, "birefringence_at_589_nm": 0.024, "abbe_number": 67, "onset_of_direct_absorption_at_1_per_μm_eV": 6.66, "onset_above_band_gap_eV": 0.22, "onset_of_direct_absorption_at_10_per_μm_eV": 7.47, "direct_absorption_at_589_nm_per_μm": 0, "efficiency_of_an_ideal_solar_cell_0.5_μm_thick_by_direct_absorption_percent": 0.0}, "ground_state": {"method": "r²SCAN+rVV10", "program": "our DFT code", "energy_above_hull_meV_per_atom": 25, "magnetic_order_without_4f_moments": "none"}, "notes_on_the_results": {"notes": ["Every transition is moved up by 1.36 eV, which makes the least direct gap 6.45 eV, as in HSE06. That is also its band gap, to within 0.02 eV.", "The transition across r²SCAN+rVV10's least direct gap, at M, is forbidden or nearly so: its Kane energy 2|p|²/m is under 0.01 eV. The first transition at that point whose mean Kane energy is 1 eV or more lies 1.50 eV higher.", "Some polarisation reaches 1 per μm at 6.65 eV, and at 6.90 eV all of them do, a spread of 0.25 eV. By axis, it is first reached at 6.65 eV across c and 6.90 eV along c. In between, the strongest absorption falls back to 1.7 per μm, at 6.74 eV.", "Up to 13 eV, the mean ε₂, smoothed, has peaks of 1.8 at 8.3 eV and 3.5 at 11.6 eV."], "on_the_method": {"known_error": "We have no test with 4f electrons held in the core, and in our tests on 54 other crystals with direct gaps over 1.2 eV, it missed the refractive index measured below the gap by 3% on average."}}, "run_times": {"this_property": ["Our DFT code, HSE06 single point with band energies (52 atoms, 8 k-points, bands at 3 k-points): 2.7 min on 16 vCPUs (AMD EPYC).", "Our DFT code, r²SCAN+rVV10 single point with independent-particle optics, 2 runs (52 atoms, 36 k-points): 40 s (1 k-point for the optics, 107 empty bands) and 5.8 min (151 empty bands) on 16 vCPUs (AMD EPYC).", "Together these used 2.4 vCPU-hours."]}}